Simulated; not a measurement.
{"formula": "Rb2PbNiF6", "space_group": "Fm-3m", "property": "electric field gradients and quadrupole couplings", "method": {"name": "r²SCAN+U (U = 2.4 eV on Ni)", "program": "dft", "known_error": "In our tests on 74 crystals, none a known magnet or with a U, 83 quadrupole couplings lay typically 10% from the measured ones, but small ones can be far off, and in four salts with nearly degenerate d orbitals Fe's Mössbauer splittings were mostly 1.6 to 3 times too large."}, "notes": ["The gradients are for atoms at rest. Vzz is the tensor's principal value of largest size.", "Spin–orbit coupling is left out, which can move the gradients at and beside Pb. In our tests it moved some heavy elements' by next to nothing, and Bi's in Bi₂Se₃ by over half.", "We haven't compared a gradient at Pb with measurement, so the known error doesn't cover it.", "The gradients are those of the magnetic state, whose order, uneven filling of the orbitals or slight distortion can give a site a gradient or an asymmetry that the structure's symmetry forbids. Where it makes a site's atoms differ, the largest is given.", "The remaining notes are on the crystal's structure and ground state.", "In our tests on five chlorides and bromides, the gap in r²SCAN with a U was up to 1.5 eV too narrow. We have tested no fluoride, whose gap may be several eV too narrow.", "With spin–orbit coupling a gap in r²SCAN+U is usually too narrow, so it needn't be nearer the real one than the gap without.", "r²SCAN+U can choose the wrong magnetic order, or give one to a crystal that really has none."], "values": {"sites": {"Rb": {"Vzz_1e21_V_per_m2": 0.0}, "Pb": {"Vzz_1e21_V_per_m2": -0.123, "asymmetry": 0.0}, "Ni": {"Vzz_1e21_V_per_m2": 0.0}, "F": {"Vzz_1e21_V_per_m2": 7.0, "asymmetry": 0.0, "Vzz_axis": "along ⟨100⟩ (towards a neighbouring Ni)"}}}, "structure": {"cell": {"a": 8.823}, "sites": [["Rb", "8c", 0.25, 0.25, 0.25], ["Pb", "4a", 0, 0, 0], ["Ni", "4b", 0.5, 0.5, 0.5], ["F", "24e", 0.2721, 0, 0]], "relaxed_in": "r²SCAN+U (U = 2.4 eV on Ni)", "starting_structure": "a calculated one from the Alexandria database"}, "ground_state": {"method": "r²SCAN+U", "program": "dft", "energy_above_hull_meV_per_atom": 25, "magnetic_order": "antiferromagnetic"}, "notes_on_the_results": {"notes": ["Among the atoms of F, Vzz lies along 3 different directions.", "By Löwdin's projections, F's p orbital along the axis of Vzz holds 1.83 electrons, and the two across it 1.96 each on average. These counts move charge from anions to cations, so they compare only between sites with like neighbours, and to about 0.03 electron. In our tests an imbalance of under 0.2 electron followed the gradient poorly."]}, "run_times": {"this_property": ["r²SCAN+U single point with electric field gradients (20 atoms, 108 k-points, spin-polarised): 18 s on 16 vCPUs (Intel Xeon).", "r²SCAN+U single point (20 atoms, 108 k-points, spin-polarised): 17 s on 16 vCPUs (Intel Xeon).", "Together these used 9.3 vCPU-minutes."]}}